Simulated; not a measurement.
{"formula": "RbCeSe2", "space_group": "R-3m", "property": "effective masses", "method": {"name": "r²SCAN+rVV10 without spin–orbit coupling or phonons, as the bare bands' conductivity masses, averaged over each edge's carriers at 300 K", "program": "The DFT code and BoltzTraP2 26.3.1"}, "notes": ["A carrier's mass is the harmonic mean over directions.", "The distance to the next band is the least at one k-point, among the states within 0.1 eV of the edge.", "The masses are averaged over magnetic domains.", "The moments are held in their order, which a real crystal may have lost at 300 K. Another order, even of nearly the same energy, can halve or double a heavy mass.", "Values are capped at 50 mₑ. A heavier mass is only rough, and the interpolation's noise can make it far too light.", "The remaining notes are on the crystal's structure and ground state.", "r²SCAN leaves the 4f electron of trivalent Ce at the Fermi level, which can make an insulator a metal. A partly filled 4f shell has several states in r²SCAN, and a calculation can end in one that is up to 0.1 eV per atom above the lowest.", "r²SCAN+rVV10 can choose the wrong magnetic order, or give one to a crystal that really has none."], "caution": "Some of these results are doubtful; see the notes after them.", "values": {"electron_mass_mₑ": 16, "electron_masses_by_direction_mₑ": {"in the ab plane": 11, "along c": "over 50"}, "electron_density_of_states_mass_mₑ": 20, "effective_density_of_conduction_states_at_300_K_per_cm3": 2.2e+21, "distance_to_the_next_conduction_band_of_its_spin_eV": 0.0, "hole_mass_mₑ": "over 50", "hole_masses_by_direction_mₑ": {"in the ab plane": "over 50", "along c": "over 50"}, "hole_density_of_states_mass_mₑ": 27, "effective_density_of_valence_states_at_300_K_per_cm3": 3.4e+21, "distance_to_the_next_valence_band_of_its_spin_eV": 1.53}, "structure": {"cell": {"a": 4.394, "c": 23.62}, "sites": [["Rb", "3a", 0, 0, 0], ["Ce", "3b", 0, 0, 0.5], ["Se", "6c", 0, 0, 0.2343]], "relaxed_in": "r²SCAN+rVV10", "starting_structure": "a measured one from the Crystallography Open Database"}, "ground_state": {"method": "r²SCAN+rVV10", "program": "dft", "energy_above_hull_meV_per_atom": 0, "magnetic_order": "antiferromagnetic", "kind_of_order_is_decided_in_this_method": false}, "notes_on_the_results": {"notes": ["Electrons: 11.4 mₑ in the ab plane and 130 along c, with a harmonic mean of 16.3. Their density-of-states mass, with all bands and valleys, is 19.7 mₑ. At the edge's own wavevector, the next band of its spin lies 0.03 eV higher. Among the states within 0.1 eV of the edge, that vertical distance falls to zero.", "Holes: 69 mₑ in the ab plane and 2100 along c, with a harmonic mean of 100. Their density-of-states mass, with all bands and valleys, is 26.6 mₑ. At the edge's own wavevector, the next band of its spin lies 1.89 eV lower. Among the states within 0.1 eV of the edge, that vertical distance falls to about 1.53 eV.", "HSE06 puts a band edge in another valley, so the masses may differ from these.", "The gap of these bands, 0.99 eV, is well under HSE06's, 3.03, so their edges may be other states than the real ones, or have other shapes.", "The conduction band may be cerium's 4f, which r²SCAN misplaces.", "The magnetic cell is twice as large as the crystal's primitive cell. That folds the bands, so the next band can be the same one, brought from another wavevector.", "The remaining notes are on the crystal's structure and ground state.", "The magnetic order is undecided, since the lowest states are too close to rank with confidence.", "Beside the open 4f shell of trivalent Ce, the gap in r²SCAN+rVV10 usually opens at the 4f levels, and one of this size was typically a third of HSE06's in our tests."], "on_the_method": {"known_error": "We have no test on magnets or on bands as narrow as its electrons' and holes', whose masses depend strongly on the functional, and whose real carriers often hop as small polarons."}}, "run_times": {"this_property": ["r²SCAN+rVV10 single point with band energies, 7 runs (8 atoms, 196 k-points, spin-polarised): from 21 s (bands at 1 k-point) to 54 s (bands at 320 k-points) on 16 vCPUs (AMD EPYC), summing to 4.5 min.", "BoltzTraP2, band interpolation and Boltzmann transport (8 atoms, 12 bands, 592 irreducible k-points): 28 s on 4 vCPUs (Intel Xeon).", "Together these used 74 vCPU-minutes."]}}